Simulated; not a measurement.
{"formula": "TiNbAu4", "space_group": "P4/mmm", "property": "relaxed structure and formation energy", "method": {"name": "r²SCAN", "program": "our DFT code", "known_error": "On alloys and other crystals with few anions or none in our tests, it missed measured formation enthalpies by 0.05 eV per atom and volumes by 1.5% on average. Its competing phases and elements may have used any of our builds. Put on one zero, their energies agreed within 0.13 meV per atom in nine of ten, but about one magnetic run in fifty ended in another state."}, "notes": ["A learned potential took the relaxation's first steps, and DFT finished it. No distortion of lower symmetry was looked for, except any that an order of spins or orbitals brings, so the crystal may be unstable against one.", "The values with spin–orbit coupling rest on a further run, with no atom moved and the spins started along c. All the others leave it out. In our tests on six compounds, our DFT code and VASP differed by 0.01 eV per atom on average in the coupling's effect on the formation energy.", "The hull is built from a list of measured and predicted phases of these elements, in the same method. Most of those were relaxed by a learned potential and then loosely by DFT, which in a few left the potential's cell as it was.", "In our tests the cohesive energies of 22 transition metals missed by 0.4 eV per atom on average, and a compound carries its elements' errors in proportion.", "The states at the Fermi level are averaged over about 0.1 eV.", "A label such as Au1 counts that element's sites, in the structure's order.", "The formation energy is relative to ω-Ti (lower in r²SCAN than its usual form), bcc Nb and fcc Au.", "Our list of phases has no other structure of this formula, so none was compared.", "r²SCAN can give a metal moments that are too large, or that the real one lacks, and can choose the wrong order."], "caution": "Some of these results are doubtful; see the notes after them.", "structure": {"cell": {"a": 2.956, "c": 11.901}, "sites": [["Ti", "1a", 0, 0, 0], ["Nb", "1d", 0.5, 0.5, 0.5], ["Au", "2g", 0, 0, 0.3351], ["Au", "2h", 0.5, 0.5, 0.1563]], "relaxed_in": "r²SCAN", "before_relaxation": {"source": "a calculated one from the Alexandria database", "space_group": "P4/mmm", "cell": {"a": 3.027, "c": 11.634}, "sites": [["Ti", "1a", 0, 0, 0], ["Nb", "1d", 0.5, 0.5, 0.5], ["Au", "2g", 0, 0, 0.3343], ["Au", "2h", 0.5, 0.5, 0.1551]]}}, "values": {"formation_energy_eV_per_atom": -0.26, "energy_above_hull_meV_per_atom": 68, "cohesive_energy_eV_per_atom": 4.39, "band_gap_eV": 0.0, "states_at_fermi_level_per_eV_per_atom": 0.68, "unenhanced_sommerfeld_coefficient_mJ_per_K2_per_mol_of_atoms": 1.61, "density_g_per_cm3": 14.83, "volume_Å3_per_atom": 17.33, "magnetic_order": "ferromagnetic", "kind_of_order_is_decided_in_this_method": false, "net_moment_μB_per_formula_unit": 1.14, "formation_energy_with_spin_orbit_eV_per_atom": -0.285, "band_gap_with_spin_orbit_eV": 0.0, "states_at_fermi_level_with_spin_orbit_per_eV_per_atom": 0.68, "dimensions_of_bonding": 3, "is_polar": false, "nearest_neighbours_Å": {"Ti–Au": 2.8, "Nb–Au": 2.87}, "neighbours": {"Ti": "8 Au at 2.80 Å and 4 Ti at 2.96 Å [cuboctahedron]", "Nb": "8 Au at 2.87 Å and 4 Nb at 2.96 Å [cuboctahedron]", "Au1": "4 Nb at 2.87 Å and 8 Au (4 at 2.96 and 4 at 2.98 Å) [cuboctahedron]", "Au2": "4 Ti at 2.80 Å and 8 Au (4 at 2.96 and 4 at 2.98 Å) [cuboctahedron]"}, "lowest_mixture_of_other_formulas": [{"formula": "NbAu2", "space_group": "P6/mmm", "share_of_atoms": 0.5, "formation_energy_eV_per_atom": -0.168, "structure_is_from": "the Materials Project"}, {"formula": "TiAu2", "space_group": "Cmcm", "share_of_atoms": 0.5, "formation_energy_eV_per_atom": -0.489, "structure_is_from": "our own calculations"}], "energy_above_that_mixture_meV_per_atom": 68}, "notes_on_the_results": {"notes": ["The magnetic order is undecided, since the lowest states are too close to rank with confidence."]}, "run_times": {"relaxation_and_ground_state": ["The learned potential PET-MAD, first guess at the structure, which DFT may not use (6 atoms): 13 s on 4 vCPUs (AMD EPYC).", "Our DFT code, r²SCAN single point, 8 runs: from 9 s (6 atoms, 98 k-points, spin-polarised) to 40 s (12 atoms, 242 k-points, spin-polarised, light settings) on 4 vCPUs, summing to 3.0 min.", "Our DFT code, r²SCAN single point, 8 runs (spin-polarised): from 10 s (12 atoms, 256 k-points, light settings) to 45 s (24 atoms, 288 k-points) on 16 vCPUs (AMD EPYC), summing to 2.9 min.", "Our DFT code, r²SCAN relaxation, 5 runs (spin-polarised, 5 steps): from 9 s (6 atoms, 392 k-points) to 1.8 min (24 atoms, 288 k-points) on 16 vCPUs, summing to 4.3 min.", "Our DFT code, r²SCAN single point (12 atoms, 256 k-points, spin-polarised, light settings): 3.2 min on 4 vCPUs (Intel Xeon).", "Our DFT code, r²SCAN single point with band energies (6 atoms, 1,152 k-points, bands at 207 k-points, spin-polarised): 10 s on 16 vCPUs (AMD EPYC).", "Our DFT code, r²SCAN single point with density of states (6 atoms, 200 k-points, 1,600-point k-mesh for the density of states, spin-polarised): 28 s on 4 vCPUs (Intel Xeon).", "Our DFT code, r²SCAN+SOC single point with density of states (6 atoms, 200 k-points, 1,600-point k-mesh for the density of states): 17 s on 16 vCPUs (AMD EPYC).", "Together these used 2.5 vCPU-hours."]}}